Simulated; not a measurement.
{"formula": "HfTiZnC", "space_group": "R3m", "property": "plasma frequency and Fermi velocity", "method": {"name": "r²SCAN", "program": "The DFT code and BoltzTraP2 26.3.1", "known_error": "In our tests on 28 metals, its plasma frequencies missed the measured ones by 13% in the median and were mostly too high, most of all in the magnets Fe and FeSn, at 1.7 and 2.6 times the measured."}, "notes": ["BoltzTraP2 interpolated the bands from 391 irreducible k-points. The sums over the Fermi surface are at 300 K, without spin–orbit coupling. The plasma frequency is Drude's, unscreened. All electrons are taken to have one mean free path λ, which isn't calculated. Correlations that make electrons heavier are left out."], "structure": {"cell": {"a": 3.162, "c": 20.549}, "sites": [["Hf", "3a", 0, 0, 0], ["Ti", "3a", 0, 0, 0.4509], ["Zn", "3a", 0, 0, 0.2227], ["C", "3a", 0, 0, 0.7307]], "relaxed_in": "r²SCAN", "starting_structure": "a calculated one from the Alexandria database"}, "values": {"plasma_frequency_eV": 3.77, "rms_fermi_velocity_1e5_m_per_s": 3.9, "resistivity_times_mean_free_path_1e-16_ohm_m2": 15.2, "lowest_plasma_frequency_eV": 3.05, "highest_plasma_frequency_eV": 4.08, "resistivity_times_mean_free_path_along_best_axis_1e-16_ohm_m2": 12.9, "resistivity_times_mean_free_path_along_worst_axis_1e-16_ohm_m2": 23.6}, "ground_state": {"method": "r²SCAN", "program": "dft", "energy_above_hull_meV_per_atom": 78, "magnetic_order": "none"}, "notes_on_the_results": {"notes": ["The plasma frequency is 4.08 eV in the ab plane and 3.05 along c, with a root mean square of 3.77. On their own k-mesh, these sums have 0.53 states per eV and atom at the Fermi level.", "The resistivity times λ is 12.9 × 10⁻¹⁶ Ω m² in the ab plane and 23.6 along c, with a harmonic mean of 15.2."]}, "run_times": {"this_property": ["r²SCAN single point with band energies, 3 runs (4 atoms, 800 k-points): from 11 s (bands at 144 k-points) to 21 s (bands at 320 k-points) on 4 vCPUs (AMD EPYC), summing to 51 s.", "BoltzTraP2, band interpolation and Boltzmann transport, 2 runs (4 atoms, 2 bands): 3 s (144 irreducible k-points) and 3 s (391 irreducible k-points) on 4 vCPUs (AMD EPYC).", "Together these used 3.8 vCPU-minutes."]}}